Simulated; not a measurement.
{"formula": "PrPd2Si", "space_group": "Pnma", "property": "Bader charges", "method": {"name": "r²SCAN, with Bader's analysis of the density", "program": "our DFT code", "known_error": "In our tests on ten compounds of lanthanides with 4f in the core, our DFT code's charge on the lanthanide was 0.03 to 0.08 e higher than VASP's, and no other element's differed by more."}, "notes": ["A Bader charge is not an oxidation state: in a salt it's usually smaller, and in an alloy it also counts how the atoms share the space.", "Our own script averages the atoms' charges, and gives any maximum of the density on a bond between two like atoms of a non-metal or metalloid to those atoms.", "Electrons between the atoms, as in an electride, count as an atom's unless the density has a maximum there.", "The remaining notes are on the crystal's structure and ground state.", "Pr is calculated as trivalent, with its 4f electrons held in the core, so their moment and levels are left out. Its PAW file is pslibrary's, regenerated with an added f projector that was set by agreement with VASP."], "structure": {"cell": {"a": 7.606, "b": 6.905, "c": 5.72}, "sites": [["Pr", "4c", 0.0312, 0.25, 0.1461], ["Pd", "8d", 0.1728, 0.0527, 0.5925], ["Si", "4c", 0.3736, 0.25, 0.8506]], "relaxed_in": "r²SCAN", "starting_structure": "a calculated one from the Materials Project"}, "values": {"mean_charges_e": {"Pr": 1.59, "Pd": -0.78, "Si": -0.02}, "mean_basin_volumes_Å3": {"Pr": 19.4, "Pd": 20.0, "Si": 15.7}}, "ground_state": {"method": "r²SCAN", "program": "our DFT code", "energy_above_hull_meV_per_atom": 3, "magnetic_order_without_4f_moments": "none"}, "run_times": {"this_property": ["Our DFT code, r²SCAN single point with Bader charges (16 atoms, 300 k-points): 31 s on 16 vCPUs (AMD EPYC)."]}}